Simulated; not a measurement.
{"formula": "Y5MgAg4", "space_group": "P4/mmm", "property": "Bader charges", "method": {"name": "r²SCAN, with Bader's analysis of the density", "program": "our DFT code", "known_error": "In our tests on over 100 crystals, our DFT code's and VASP's mean charges of an element differed by 0.01 e in the median, and by about 0.3 e at most, in perchlorates, where our DFT code's match a calculation with all the electrons."}, "notes": ["Sites are numbered by element in the order of the structure's list, and are given only where an element's atoms differ by 0.05 e or more.", "A Bader charge is not an oxidation state: in a salt it's usually smaller, and in an alloy it also counts how the atoms share the space.", "Our own script averages the atoms' charges, and gives any maximum of the density on a bond between two like atoms of a non-metal or metalloid to those atoms.", "Electrons between the atoms, as in an electride, count as an atom's unless the density has a maximum there."], "structure": {"cell": {"a": 3.642, "c": 18.529}, "sites": [["Y", "1a", 0, 0, 0], ["Y", "2g", 0, 0, 0.1953], ["Y", "2g", 0, 0, 0.3892], ["Mg", "1d", 0.5, 0.5, 0.5], ["Ag", "2h", 0.5, 0.5, 0.0971], ["Ag", "2h", 0.5, 0.5, 0.2951]], "relaxed_in": "r²SCAN", "starting_structure": "a calculated one from the Alexandria database"}, "values": {"mean_charges_e": {"Y": 1.48, "Mg": -0.73, "Ag": -1.67}, "charges_of_unlike_sites_e": {"Y1": 1.59, "Y2": 1.59, "Y3": 1.31, "Ag1": -1.6, "Ag2": -1.74}, "mean_basin_volumes_Å3": {"Y": 18.4, "Mg": 28.3, "Ag": 31.3}}, "ground_state": {"method": "r²SCAN", "program": "our DFT code", "energy_above_hull_meV_per_atom": 6, "magnetic_order": "none"}, "run_times": {"this_property": ["Our DFT code, r²SCAN single point with Bader charges (10 atoms, 392 k-points): 31 s on 4 vCPUs (AMD EPYC)."]}}